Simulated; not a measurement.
{"formula": "YCuZnAs2", "space_group": "P3m1", "property": "surface energy and band edges", "of": {"face": "(0 0 0 1)", "terminations": ["Zn, with As at 0.84 Å beneath it as cut", "Cu, with As at 0.71 Å beneath it as cut"]}, "method": {"name": "r²SCAN on a slab", "program": "dft"}, "notes": ["The slab's two sides differ, so its energy and stress are their means, and any pair of numbers is in the order of the terminations.", "The slab is bare and stoichiometric. A learned potential (PET-OMat) chose its cut."], "caution": "Some of these results are doubtful; see the notes after them.", "structure": {"cell": {"a": 4.092, "c": 6.717}, "sites": [["Y", "1a", 0, 0, 0], ["Cu", "1b", "1/3", "2/3", 0.3427], ["Zn", "1c", "2/3", "1/3", 0.6059], ["As", "1b", "1/3", "2/3", 0.731], ["As", "1c", "2/3", "1/3", 0.2377]], "relaxed_in": "r²SCAN", "starting_structure": "a calculated one from the Materials Project", "slab": {"atoms": 15, "thickness_A": 20.2, "surface_cell": {"a": 4.09, "b": 4.09, "gamma": 120.0}}}, "values": {"mean_surface_energy_J_per_m2": null, "ionisation_energy_eV": null, "electron_affinity_eV": null}, "ground_state": {"method": "r²SCAN", "program": "dft", "energy_above_hull_meV_per_atom": 9, "magnetic_order": "none"}, "notes_on_the_results": {"notes": ["As cut, the slab seems to have an electric field inside, from a polar cut or from charge that passes between its sides, and it wasn't relaxed. Another termination of this face needn't have one. Such a field tilts a slab's levels, and makes its energy depend on its thickness. So its figures are unreliable, and none is given as a value.", "The cut breaks 6.9 Cu–As (2.61 Å) and 6.9 Zn–As (2.47 Å) bonds per nm², besides 20.7 Cu–Zn (2.95 Å) contacts, for the two new faces together.", "The remaining notes are on the crystal's structure and ground state.", "In r²SCAN, a gap as narrow as this crystal's is often half the real one, or less."], "on_the_method": {"known_error": "None applies, since it gives no value."}}, "run_times": {"this_property": ["The learned potential PET-OMat, first guess at the structure, which DFT may not use (5 atoms): 11 s on 4 vCPUs (AMD EPYC).", "The learned potential PET-OMat, screening and relaxations of candidate slabs, 5 runs (at most 128 atoms): from 26 s (1 face) to 2.9 min (12 faces) on 16 vCPUs (AMD EPYC), summing to 5.5 min.", "r²SCAN single point, 15 runs: from 17 s (30 atoms, 21 k-points, cell with vacuum) to 5.0 min (45 atoms, 70 k-points, cell with vacuum) on 16 vCPUs, summing to 21 min.", "r²SCAN single point, 11 runs: from 5 s (5 atoms, 294 k-points) to 80 s (5 atoms, 2,268 k-points) on 4 vCPUs (AMD EPYC), summing to 5.1 min.", "r²SCAN relaxation in a fixed cell, 7 runs (cell with vacuum): from 22 s (30 atoms, 16 k-points, 5 steps) to 2.3 min (45 atoms, 36 k-points, 2 steps) on 16 vCPUs, summing to 8.4 min.", "r²SCAN single point with band energies, 3 runs (45 atoms, cell with vacuum): from 3.7 min (21 k-points, bands at 24 k-points) to 4.7 min (84 k-points, bands at 21 k-points) on 16 vCPUs (Intel Xeon), summing to 12 min.", "r²SCAN single point with band energies, 2 runs (5 atoms, bands at 1 k-point): 5 s (196 k-points) and 5 s (240 k-points) on 4 vCPUs (AMD EPYC).", "HSE06 single point with band energies (5 atoms, 196 k-points, bands at 5 k-points): 29 s on 16 vCPUs (AMD EPYC).", "HSE06 single point, 3 runs (30 atoms, cell with vacuum): from 1.8 min (9 k-points) to 2.7 min (15 k-points) on 16 vCPUs, summing to 7.2 min.", "Together these used 15 vCPU-hours.", "These runs were for 5 cuts of its faces together."]}}